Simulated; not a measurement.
{"formula": "BaCa(CO3)2", "space_group": "P2_1/m", "property": "Seebeck coefficient against doping and temperature", "of": {"carriers": "holes"}, "method": {"name": "Boltzmann equation at a constant relaxation time, on HSE06's bands with spin–orbit coupling, as our own script fitted them to its levels and r²SCAN's", "program": "The DFT code and BoltzTraP2 26.3.1"}, "notes": ["BoltzTraP2 interpolated the bands from 164 k-points that symmetry leaves distinct, and misses further points near the edges by about 1 meV.", "Each mass is that of one parabolic band with as many holes and the same conductivity or Seebeck coefficient.", "While one sign of carrier conducts, the coefficient depends on how the relaxation time changes with energy, and not on its length. The second set of values has scattering in proportion to the density of states, which in doped crystals missed measurements by more, nearly always falling short, and sometimes had the wrong sign.", "Doping only moves the Fermi level in the static crystal's bands, which is crude at 10²¹ per cm³. Phonon drag and polarons are left out, and whether the crystal can be so doped or so heated isn't calculated.", "The remaining notes are on the crystal's structure and ground state.", "The gap in r²SCAN is typically 20 to 30% too narrow, by our tests."], "caution": "Some of these results are doubtful; see the notes after them.", "values": {"net_doping_per_cm3": [1e+18, 1e+19, 1e+20, 1e+21], "seebeck_coefficient_microvolt_per_K": {"300 K": [645, 447, 252, 79], "600 K": [723, 524, 327, 142], "900 K": [770, 571, 374, 183]}, "seebeck_coefficient_with_scattering_by_density_of_states_microvolt_per_K": {"300 K": [603, 405, 216, 59], "600 K": [684, 486, 289, 102], "900 K": [726, 528, 330, 137]}, "seebeck_coefficient_by_axis_microvolt_per_K": {"best conducting": {"300 K": [653, 455, 260, 84], "600 K": [729, 531, 333, 146], "900 K": [774, 575, 377, 185]}, "second": {"300 K": [637, 439, 244, 72], "600 K": [712, 514, 316, 131], "900 K": [760, 562, 364, 176]}, "third": {"300 K": [606, 408, 211, 63], "600 K": [714, 516, 322, 173], "900 K": [791, 593, 397, 213]}}, "conductivity_over_relaxation_time_1e18_per_ohm_m_s": {"300 K": [0.0098, 0.098, 0.96, 8.4], "600 K": [0.0085, 0.085, 0.84, 7.6], "900 K": [0.0074, 0.074, 0.73, 6.8]}, "conductivity_over_relaxation_time_by_axis_1e18_per_ohm_m_s": {"best conducting": {"300 K": [0.017, 0.17, 1.7, 16], "600 K": [0.016, 0.16, 1.6, 15], "900 K": [0.014, 0.14, 1.4, 13]}, "second": {"300 K": [0.011, 0.11, 1.1, 8.4], "600 K": [0.0087, 0.087, 0.85, 7.3], "900 K": [0.0072, 0.072, 0.71, 6.4]}, "third": {"300 K": [0.0013, 0.013, 0.12, 0.61], "600 K": [0.00086, 0.0086, 0.083, 0.7], "900 K": [0.00079, 0.0078, 0.078, 0.74]}}, "fermi_level_below_the_valence_band_top_eV": {"300 K": [-0.13, -0.07, -0.01, 0.1], "600 K": [-0.32, -0.2, -0.08, 0.08], "900 K": [-0.53, -0.35, -0.17, 0.04]}, "conductivity_mass_in_electron_masses": {"300 K": [2.9, 2.9, 2.9, 3.4], "600 K": [3.3, 3.3, 3.4, 3.7], "900 K": [3.8, 3.8, 3.8, 4.1]}, "seebeck_mass_in_electron_masses": {"300 K": [3.2, 3.2, 3.2, 2.7], "600 K": [3.0, 3.0, 2.9, 2.8], "900 K": [2.8, 2.8, 2.8, 2.8]}, "highest_power_factor_over_relaxation_time_1e10_W_per_m_K2_s": {"300 K": 7.5, "600 K": 16, "900 K": 23}, "doping_at_that_power_factor_per_cm3": {"300 K": 3e+20, "600 K": 8e+20, "900 K": 1e+21}, "seebeck_coefficient_at_that_power_factor_microvolt_per_K": {"300 K": 163, "600 K": 162, "900 K": 183}, "gap_of_these_bands_eV": 6.72}, "structure": {"cell": {"a": 6.541, "b": 5.249, "c": 8.094, "beta": 106.21}, "sites": [["Ba", "2e", 0.2102, 0.25, 0.3518], ["Ca", "2e", 0.3038, 0.25, 0.8767], ["C", "2e", 0.7478, 0.25, 0.399], ["C", "2e", 0.7531, 0.25, 0.8854], ["O", "2e", 0.64, 0.25, 0.5085], ["O", "2e", 0.9374, 0.25, 0.8638], ["O", "4f", 0.1923, 0.5382, 0.6538], ["O", "4f", 0.3475, 0.5394, 0.1064]], "relaxed_in": "r²SCAN", "starting_structure": "a measured one from the Crystallography Open Database"}, "ground_state": {"method": "r²SCAN", "program": "dft", "energy_above_hull_meV_per_atom": 0, "magnetic_order": "none"}, "notes_on_the_results": {"notes": ["The bands are r²SCAN's, corrected by a fit to HSE06's own levels at 38 k-points. Near the edges the fit misses a point that is left out of it by about 6 meV, on average.", "The bands have a gap of 6.72 eV, against a gap of 5.40 eV in r²SCAN with spin–orbit coupling.", "Within 0.3 eV of their top, the valence bands have maxima at the zone-boundary point k = (0.5, 0, 0) (one valley) and at the zone-boundary point k = (0.5, 0, −0.5) (one valley, 0.21 eV lower). Here k is in the reciprocal axes of the conventional cell. Valleys with a barrier of under 15 meV between them count as one.", "The values without an axis are for grains of all orientations side by side. In so low a symmetry the axes are the conductivity's principal ones, which are found anew at each doping and temperature. It can conduct under 5% as well along the third as it does at best, so the coefficient there is of little use.", "The highest power factor is sought among the dopings of 10¹⁷ to 10²¹ per cm³ that give the coefficient the carriers' own sign, and leave the Fermi level within 0.5 eV of the gap. At 900 K it is still rising at one of those limits."], "on_the_method": {"known_error": "In our only tests with gaps over 1 eV in r²SCAN, on three oxides and TiCoSb, whose gaps reach 2.2 eV, it fell short of all 14 measured coefficients, typically by a third."}}, "run_times": {"this_property": ["r²SCAN+SOC single point with band energies, 5 runs (20 atoms, 36 k-points): from 11 s (bands at 8 k-points) to 43 s (bands at 71 k-points) on 16 vCPUs (AMD EPYC), summing to 2.2 min.", "Gaussian-process model of a hybrid's correction to the bands, 3 runs: 1 to 2 s each on 4 vCPUs (AMD EPYC), summing to 5 s.", "HSE06+SOC single point with band energies, 2 runs (20 atoms, 18 k-points, light settings): 2.6 min (bands at 12 k-points) and 3.1 min (bands at 18 k-points) on 16 vCPUs (AMD EPYC).", "BoltzTraP2, band interpolation and Boltzmann transport (20 atoms, 10 bands, 164 irreducible k-points): 4 s on 4 vCPUs (AMD EPYC).", "BoltzTraP2, band interpolation and search for valleys (20 atoms, 10 bands, 164 irreducible k-points): 2 s on 4 vCPUs (AMD EPYC).", "Together these used 2.1 vCPU-hours."]}}